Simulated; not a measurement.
{"formula": "Ni2GaSe2S", "space_group": "Cc", "property": "electric field gradients and quadrupole couplings", "method": {"name": "r²SCAN", "program": "our DFT code", "known_error": "In our tests on 74 crystals, none a known magnet or with a U, 83 quadrupole couplings lay typically 10% from the measured ones, but small ones can be far off, and in four salts with nearly degenerate d orbitals Fe's Mössbauer splittings were mostly 1.6 to 3 times too large."}, "notes": ["The gradients are for atoms at rest. Vzz is the tensor's principal value of largest size. A coupling is the size of eQVzz/h, for the isotope's tabulated quadrupole moment Q (Stone, IAEA, INDC(NDS)-0833, 2021). A site's number counts its element's sites in the structure's order.", "The gradients are those of the magnetic state, whose order, uneven filling of the orbitals or slight distortion can give a site a gradient or an asymmetry that the structure's symmetry forbids. Where it makes a site's atoms differ, the largest is given. An NQR line leaves out the hyperfine field of that order, which would split it.", "The remaining notes are on the crystal's structure and ground state.", "r²SCAN can give a metal moments that are too large, or that the real one lacks, and can choose the wrong order."], "caution": "Some of these results are doubtful; see the notes after them.", "structure": {"cell": {"a": 6.968, "b": 11.283, "c": 6.484, "beta": 112.04}, "sites": [["Ni", "4a", 0, 0.0624, 0], ["Ni", "4a", 0.0167, 0.2248, 0.5195], ["Ga", "4a", 0.0077, 0.4118, 0.0106], ["Se", "4a", 0.3703, 0.0926, 0.1054], ["Se", "4a", 0.375, 0.2628, 0.623], ["S", "4a", 0.3606, 0.4187, 0.1262]], "relaxed_in": "r²SCAN", "starting_structure": "a calculated one from the Open Quantum Materials Database"}, "values": {"sites": {"Ni1": {"Vzz_1e21_V_per_m2": 11.7, "asymmetry": 0.38, "isotope": "61Ni", "quadrupole_coupling_size_MHz": 45.9, "highest_NQR_line_MHz": 23.5}, "Ni2": {"Vzz_1e21_V_per_m2": 10.8, "asymmetry": 0.13, "isotope": "61Ni", "quadrupole_coupling_size_MHz": 42.3, "highest_NQR_line_MHz": 21.2}, "Ga": {"Vzz_1e21_V_per_m2": -2.47, "asymmetry": 0.88, "Vzz_axis": "at 42° to its shortest bond (to S)", "isotope": "69Ga", "quadrupole_coupling_size_MHz": 10.2, "highest_NQR_line_MHz": 5.74}, "Se1": {"Vzz_1e21_V_per_m2": -11.7, "asymmetry": 0.73}, "Se2": {"Vzz_1e21_V_per_m2": 12.5, "asymmetry": 0.35}, "S": {"Vzz_1e21_V_per_m2": 5.1, "asymmetry": 0.82, "isotope": "33S", "quadrupole_coupling_size_MHz": 8.56, "highest_NQR_line_MHz": 4.73}}}, "ground_state": {"method": "r²SCAN", "program": "our DFT code", "energy_above_hull_meV_per_atom": 71, "magnetic_order": "antiferromagnetic"}, "notes_on_the_results": {"notes": ["By Löwdin's projections, Ga's p orbital along the axis of Vzz holds 0.59 electrons, and the two across it 0.57 each on average. These counts move charge from anions to cations, so they compare only between sites with like neighbours, and to about 0.03 electron. In our tests an imbalance of under 0.2 electron followed the gradient poorly.", "The gradient at Ni1 and Ni2 is less sure than the known error says. In our repeats of gradients over 0.3 × 10²¹ V/m² that passed our other checks, our DFT code's and VASP's sizes differed by over a quarter at 17 of 48 sites of Ni and 12 of 44 of Ir, against 4% of all others.", "At Ni1, Ni2, Se1, Se2 and S, a coarser mesh of k-points may change the gradient by up to a quarter, or by 0.04 × 10²¹ V/m² where it is small.", "Where the asymmetry is near 1, Vzz's sign and axis say little.", "The remaining notes are on the crystal's structure and ground state.", "The ground state's bands, in r²SCAN, touch or overlap only slightly, and that functional can close a real gap."]}, "run_times": {"this_property": ["Our DFT code, r²SCAN single point with electric field gradients, 2 runs (12 atoms, spin-polarised): 4.0 min (392 k-points) and 6.8 min (810 k-points) on 16 vCPUs (AMD EPYC).", "Our DFT code, r²SCAN single point (12 atoms, 448 k-points, spin-polarised): 4.3 min on 16 vCPUs (AMD EPYC).", "Together these used 4.0 vCPU-hours."]}}